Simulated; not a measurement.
{"formula": "KNaHfCl6", "space_group": "P-31c", "property": "orbital make-up of the electronic states", "method": {"name": "r²SCAN+rVV10, with Löwdin's projections of the states", "program": "our DFT code", "known_error": "In our tests on 61 crystals, our DFT code and VASP agreed within 0.05 eV on a centre and 1 point on a share nine times in ten, but another choice of orbitals often changes a share by 10 to 60% of itself, and typically moves a centre by 0.1 eV, or by 0.3 for an early metal's d and 0.7 for a metal's p."}, "notes": ["Our DFT code projects the states on free atoms' orbitals, made orthogonal by Löwdin's method, and our own script averages over energy, so counts and shares are approximate.", "A shell's centre is the mean energy of the middle 80% of its filled states, over all its element's atoms, and its marks are the means around their 10% and 90% points. Its count includes its share of the bonds, so a formally empty shell has one too.", "Energies are from the valence-band top, and states are counted down to −17 eV. A shell may have gaps between its marks, so its centre is a mean and needn't be a level. Weight in a distant band can pull a mark far out, and the centre too.", "The shares of the highest filled and the lowest empty state are means over any states that are degenerate with them. Those within 0.3 eV can differ, since a flatter band nearby can outweigh that state.", "The rest of the states lies in shells that aren't named, such as most elements' outer s, or in no orbital, as between the atoms. Most metals' empty p shells aren't projected on, so their neighbours' counts and shares take in part of that weight.", "These states are calculated without spin–orbit coupling, which would split Hf 5d.", "The remaining notes are on the crystal's structure and ground state.", "The gap of a halide in r²SCAN+rVV10 is typically 25 to 35% too narrow, by our tests."], "structure": {"cell": {"a": 6.873, "c": 12.675}, "sites": [["K", "2b", 0, 0, 0], ["Na", "2c", "1/3", "2/3", 0.25], ["Hf", "2d", "2/3", "1/3", 0.25], ["Cl", "12i", 0.0334, 0.385, 0.6376]], "relaxed_in": "r²SCAN+rVV10", "starting_structure": "a calculated one from the Alexandria database"}, "values": {"filled_shells": {"K 3p": {"electrons_per_atom": 6.0, "centre_eV": -10.88, "lower_mark_eV": -11.0, "upper_mark_eV": -10.8}, "Hf 5d": {"electrons_per_atom": 2.4, "centre_eV": null, "lower_mark_eV": null, "upper_mark_eV": -1.6}, "Cl 3p": {"electrons_per_atom": 5.5, "centre_eV": -1.12, "lower_mark_eV": -2.4, "upper_mark_eV": -0.1}}, "shares_within_0.3_eV_of_the_valence_band_top_percent": {"Cl 3p": 99, "the rest": 1}, "shares_within_0.3_eV_of_the_conduction_band_bottom_percent": {"Hf 5d": 75, "Cl 3p": 17, "the rest": 8}, "shares_of_the_highest_filled_state_percent": {"Cl 3p": 99}, "shares_of_the_lowest_empty_state_percent": {"Hf 5d": 74, "Cl 3p": 15, "the rest": 12}}, "ground_state": {"method": "r²SCAN+rVV10", "program": "our DFT code", "energy_above_hull_meV_per_atom": 21, "magnetic_order": "none"}, "notes_on_the_results": {"notes": ["Part of Hf 5d lies far down, among the s bands, which pull its lower mark down to −13.3 eV, and can pull its centre too, which comes out at −3.27 eV, so neither is given as a value.", "The highest energy at which K 3p holds most of the states is −10.82 eV, and the next band begins 7.70 eV above that."]}, "run_times": {"this_property": ["Our DFT code, r²SCAN+rVV10 single point with density of states (18 atoms, 75 k-points, 500-point k-mesh for the density of states): 29 s on 16 vCPUs (AMD EPYC)."]}}